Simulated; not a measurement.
{"formula": "LiSiBO4", "space_group": "I-4", "property": "effective masses", "method": {"name": "r²SCAN without spin–orbit coupling or phonons, as the bare bands' conductivity masses, averaged over each edge's carriers at 300 K", "program": "The DFT code and BoltzTraP2 26.3.1", "known_error": "In our tests against HSE06 with spin–orbit coupling, r²SCAN's mean masses were 8% off for the electrons of 12 semiconductors and 13% off for the holes of nine, which were mostly too light."}, "notes": ["A carrier's mass is the harmonic mean over directions.", "The distance to the next band is the least at one k-point, among the states within 0.1 eV of the edge.", "Coordinates of k are in the reciprocal axes of the conventional cell.", "The remaining notes are on the crystal's structure and ground state.", "The gap in r²SCAN is typically 20 to 30% too narrow, by our tests."], "values": {"electron_mass_mₑ": 0.58, "electron_masses_by_direction_mₑ": {"in the ab plane": 0.58, "along c": 0.57}, "electron_density_of_states_mass_mₑ": 0.57, "effective_density_of_conduction_states_at_300_K_per_cm3": 1.1e+19, "conduction_bottom_at": "Γ", "distance_to_the_next_conduction_band_eV": 1.5, "hole_mass_mₑ": 3.0, "hole_masses_by_direction_mₑ": {"in the ab plane": 3.0, "along c": 3.1}, "hole_density_of_states_mass_mₑ": 7.8, "effective_density_of_valence_states_at_300_K_per_cm3": 5.5e+20, "valence_top_at": "zone-boundary point k = (0.5, 0, 0.5)", "distance_to_the_next_valence_band_eV": 0.0}, "structure": {"cell": {"a": 4.391, "c": 6.829}, "sites": [["Li", "2a", 0, 0, 0], ["Si", "2b", 0, 0, 0.5], ["B", "2c", 0, 0.5, 0.25], ["O", "8g", 0.1552, 0.2719, 0.3719]], "relaxed_in": "r²SCAN", "starting_structure": "a calculated one from the Materials Project"}, "ground_state": {"method": "r²SCAN", "program": "dft", "energy_above_hull_meV_per_atom": 0, "magnetic_order": "none"}, "run_times": {"this_property": ["r²SCAN single point with band energies, 5 runs (7 atoms, 128 k-points): from 6 s (bands at 118 k-points) to 11 s (bands at 300 k-points) on 4 vCPUs (AMD EPYC), summing to 41 s.", "BoltzTraP2, band interpolation and Boltzmann transport (7 atoms, 3 bands, 541 irreducible k-points): 9 s on 4 vCPUs (AMD EPYC).", "Together these used 3.3 vCPU-minutes."]}}